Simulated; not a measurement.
{"formula": "Ba4Sb2O", "space_group": "I4/mmm", "property": "relaxed structure and formation energy", "method": {"name": "r²SCAN+rVV10", "program": "dft", "known_error": "On compounds with a large volume per atom in our tests, it missed measured formation enthalpies by 0.06 eV per atom and volumes by 1.7% on average."}, "notes": ["A learned potential took the relaxation's first steps, and DFT finished it. No distortion of lower symmetry was looked for, except any that an order of spins or orbitals brings, so the crystal may be unstable against one.", "The values with spin–orbit coupling rest on a further run, with no atom moved. All the others leave it out.", "The hull is built from a list of measured and predicted phases of these elements, in the same method. Most of those were relaxed by a learned potential and then loosely by DFT, which in a few left the potential's cell as it was.", "A label such as Ba1 counts that element's sites, in the structure's order.", "The formation energy is relative to bcc Ba, rhombohedral Sb and O₂ molecules.", "Without spin–orbit coupling, a narrow gap in r²SCAN+rVV10 of a compound of Sb, Te, Hg or Tl can be too wide as well as too narrow.", "With spin–orbit coupling a gap in r²SCAN+rVV10 is usually too narrow, so it needn't be nearer the real one than the gap without."], "structure": {"cell": {"a": 5.247, "c": 18.236}, "sites": [["Ba", "4c", 0, 0.5, 0], ["Ba", "4e", 0, 0, 0.1704], ["Sb", "4e", 0, 0, 0.3623], ["O", "2a", 0, 0, 0]], "relaxed_in": "r²SCAN+rVV10", "before_relaxation": {"source": "a calculated one from the Materials Project", "space_group": "I4/mmm", "cell": {"a": 5.313, "c": 18.402}, "sites": [["Ba", "4c", 0, 0.5, 0], ["Ba", "4e", 0, 0, 0.1707], ["Sb", "4e", 0, 0, 0.3625], ["O", "2a", 0, 0, 0]]}}, "values": {"formation_energy_eV_per_atom": -1.81, "energy_above_hull_meV_per_atom": 0, "cohesive_energy_eV_per_atom": 4.29, "band_gap_eV": 0.91, "gap_is_direct": true, "least_direct_gap_eV": 0.91, "density_g_per_cm3": 5.35, "volume_Å3_per_atom": 35.87, "magnetic_order": "none", "formation_energy_with_spin_orbit_eV_per_atom": -1.811, "band_gap_with_spin_orbit_eV": 0.72, "least_direct_gap_with_spin_orbit_eV": 0.72, "dimensions_of_bonding": 3, "is_polar": false, "nearest_neighbours_Å": {"Ba–O": 2.62, "Ba–Sb": 3.5}, "neighbours": {"Ba1": "2 O at 2.62 Å (180° apart) and 4 Sb at 3.63 Å", "Ba2": "1 O at 3.11 Å and 5 Sb (1 at 3.50 and 4 at 3.76 Å)", "Sb": "9 Ba (1 at 3.50, 4 at 3.63 and 4 at 3.76 Å)", "O": "6 Ba (4 at 2.62 and 2 at 3.11 Å) [OBa₆ octahedron, uneven bonds]"}, "shortest_distances_of_other_pairs_Å": {"Ba–Ba": 3.71}, "lowest_mixture_of_other_formulas": [{"formula": "Ba5Sb2O2", "space_group": "P4/mmm", "share_of_atoms": 0.643, "formation_energy_eV_per_atom": -1.997, "structure_is_from": "Alexandria"}, {"formula": "Ba3Sb2", "space_group": "Pnma", "share_of_atoms": 0.357, "formation_energy_eV_per_atom": -1.299, "structure_is_from": "our own calculations"}], "energy_above_that_mixture_meV_per_atom": -62}, "measured": ["Measured: volume 33.55 Å³/atom (diffraction)."], "notes_on_the_results": {"notes": ["Another structure of this formula, one built by analogy with a form of Ba₄Bi₂O, in space group I4mm, lies 4 meV per atom below the crystal, which counts as a tie, and has nearly the same volume.", "The relaxed crystal is itself among the listed phases, one from the Materials Project, and the Materials Project or the COD lists a sample in its space group.", "No moments survive from a start with parallel spins.", "The band gap is direct, at the zone-boundary point k = (0, 0, 1). Here k is in the reciprocal axes of the conventional cell."]}, "run_times": {"relaxation_and_ground_state": ["The learned potential PET-MAD, first guess at the structure, which DFT may not use (7 atoms): 8 s on 4 vCPUs (AMD EPYC).", "r²SCAN+rVV10 single point, 2 runs (7 atoms): 7 s (75 k-points) and 25 s (36 k-points, spin-polarised) on 4 vCPUs (Intel Xeon 6975P-C).", "r²SCAN+rVV10 relaxation (7 atoms, 72 k-points, 7 steps): 99 s on 4 vCPUs (AMD EPYC 7R43).", "r²SCAN+rVV10 relaxation (7 atoms, 147 k-points, 2 steps): 15 s on 16 vCPUs (AMD EPYC).", "r²SCAN+rVV10 single point with band energies, 6 runs (7 atoms, 100 k-points): from 8 s to 22 s (both of those: bands at 6 k-points) on 4 vCPUs, summing to 85 s.", "r²SCAN+rVV10+SOC single point with band energies (7 atoms, 75 k-points, bands at 8 k-points): 2.4 min on 4 vCPUs (AMD EPYC 7R43).", "r²SCAN+rVV10+SOC single point with band energies (7 atoms, 75 k-points, with a search for the band edges): 25 s on 16 vCPUs (AMD EPYC).", "Together these used 35 vCPU-minutes."]}}